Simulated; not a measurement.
{"formula": "ScTiCo4", "space_group": "F-43m", "property": "magnetic moments under pressure", "method": {"name": "r²SCAN, from cells of slightly less and more volume with the shape and atoms relaxed, at 0 K", "program": "dft", "known_error": "In our tests of r²SCAN on three strongly magnetic metals, the net moment's fall with pressure was within 12% of the measured one in two of them, but three times too small in YFe₂, and in 29 crystals whose d ln m/d ln V was 1 or more, another meta-GGA found no magnetic order in half, and typically differed by a factor of two in the rest."}, "notes": ["The remaining notes are on the crystal's structure and ground state.", "r²SCAN puts the magnetic metals Cr, Fe and Co too low in energy beside many of their compounds, so one that has been made can seem unstable, most of all where that element is among its competing phases.", "r²SCAN can give a metal moments that are too large, or that the real one lacks, and can choose the wrong order."], "structure": {"cell": {"a": 6.79}, "sites": [["Sc", "4a", 0, 0, 0], ["Ti", "4c", 0.25, 0.25, 0.25], ["Co", "16e", 0.625, 0.625, 0.625]], "relaxed_in": "r²SCAN", "starting_structure": "a calculated one from the Alexandria database"}, "values": {"log_moment_slope_with_log_volume": 1.56, "hydrostatic_bulk_modulus_GPa": 155}, "ground_state": {"method": "r²SCAN", "program": "dft", "energy_above_hull_meV_per_atom": 41, "magnetic_order": "ferrimagnetic"}, "notes_on_the_results": {"notes": ["With 2% less and more volume (steps of 0.02 in ln V), and the shape and atoms relaxed, in the same magnetic order, the pressure changes by +3.24 and −2.96 GPa, which is a bulk modulus of 155 GPa.", "The integral of the spin density's size, which is 1.39 μB per atom, changes by −3.14% when squeezed and by +3.08% when stretched, so d ln m/d ln V is 1.56. The net moment changes by −0.103 and +0.104 μB per formula unit."]}, "run_times": {"this_property": ["r²SCAN relaxation in a fixed cell, 3 runs (6 atoms, 10×10×10 k-mesh, spin-polarised): from 11 s to 13 s (both of those: 1 step) on 16 vCPUs (Intel Xeon), summing to 37 s."]}}